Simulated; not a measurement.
{"formula": "Cs3CaIn2Br9", "space_group": "P-3m1", "property": "orbital make-up of the electronic states", "method": {"name": "r²SCAN+rVV10, with Löwdin's projections of the states", "program": "our DFT code", "known_error": "In our tests on 61 crystals, our DFT code and VASP agreed within 0.05 eV on a centre and 1 point on a share nine times in ten, but another choice of orbitals often changes a share by 10 to 60% of itself, and typically moves a centre by 0.1 eV, or by 0.3 for an early metal's d and 0.7 for a metal's p."}, "notes": ["Our DFT code projects the states on free atoms' orbitals, made orthogonal by Löwdin's method, and our own script averages over energy, so counts and shares are approximate.", "A shell's centre is the mean energy of the middle 80% of its filled states, over all its element's atoms, and its marks are the means around their 10% and 90% points. Its count includes its share of the bonds, so a formally empty shell has one too.", "Energies are from the Fermi level, and states are counted down to −17 eV. A shell may have gaps between its marks, so its centre is a mean and needn't be a level. Weight in a distant band can pull a mark far out, and the centre too.", "Densities of states are of both spins, and are converged to about 5%, except beside narrow peaks and in dips. Those at the Fermi level are averaged over about 0.1 eV, so beside a steep edge they take in its tail.", "The empty d shell of Cs isn't projected on, though those of Ca, Sr and Ba are. So the other atoms' figures take in part of that weight, and can read up to about a fifth higher than they would beside one of those three.", "The rest of the states lies in shells that aren't named, such as most elements' outer s, or in no orbital, as between the atoms. Most metals' empty p shells aren't projected on, so their neighbours' counts and shares take in part of that weight.", "The empty d shell of Ca is projected on for the shares, and not for the counts.", "The d shell of Ca is wide enough to take in part of the neighbours' states, so its weight at the Fermi level can be too high.", "These states are calculated without spin–orbit coupling, which would split Br 4p, Cs 5p and In 5p."], "caution": "The crystal's structure or ground state is in some doubt; see the notes after the results.", "structure": {"cell": {"a": 7.999, "c": 9.778}, "sites": [["Cs", "1a", 0, 0, 0], ["Cs", "2d", "1/3", "2/3", 0.3359], ["Ca", "1b", 0, 0, 0.5], ["In", "2d", "1/3", "2/3", 0.8402], ["Br", "3e", 0.5, 0, 0], ["Br", "6i", 0.1684, 0.8316, 0.6655]], "relaxed_in": "r²SCAN+rVV10", "starting_structure": "a calculated one from the Alexandria database"}, "values": {"filled_shells": {"Cs 5p": {"electrons_per_atom": 6.0, "centre_eV": -9.21, "lower_mark_eV": -9.3, "upper_mark_eV": -9.2}, "In 5s": {"electrons_per_atom": 1.4, "centre_eV": -4.76, "lower_mark_eV": -10.1, "upper_mark_eV": -0.5}, "In 5p": {"electrons_per_atom": 1.3, "centre_eV": null, "lower_mark_eV": null, "upper_mark_eV": -3.8}, "Br 4p": {"electrons_per_atom": 5.6, "centre_eV": -3.71, "lower_mark_eV": -5.3, "upper_mark_eV": -2.9}}, "states_at_the_fermi_level_per_eV_per_atom": 0.016, "mean_states_per_eV_per_atom_in_ranges_from_the_fermi_level": {"−1.5 to 0 eV": 0.085, "−0.3 to 0 eV": 0.042, "0 to 0.3 eV": 0.073, "0 to 1.5 eV": 0.089}, "shares_at_the_fermi_level_percent": {"In 5s": 48, "Br 4p": 35, "In 5p": 5, "Ca 3d": 4, "the rest": 8}, "states_at_the_fermi_level_per_eV_per_atom_of_its_element": {"Ca 3d": 0.009, "In 5s": 0.057, "In 5p": 0.006, "Br 4p": 0.009}}, "ground_state": {"method": "r²SCAN+rVV10", "program": "our DFT code", "energy_above_hull_meV_per_atom": 45, "magnetic_order": "none"}, "notes_on_the_results": {"notes": ["Part of In 5p lies far down, among the s bands, which pull its lower mark down to −16.2 eV, and can pull its centre too, which comes out at −7.98 eV, so neither is given as a value.", "Within 1.5 eV of the Fermi level the density of states, per eV and atom and averaged over about 0.1 eV, is highest (0.21) at +0.40 eV. It stays above half of that from +0.18 to +0.83 eV. Within 1.5 eV of the Fermi level it is lowest (0.000) at the upper end of that range.", "The remaining notes are on the crystal's structure and ground state.", "The ground state's bands, in r²SCAN+rVV10, touch or overlap only slightly, and that functional can close a real gap."]}, "run_times": {"this_property": ["Our DFT code, r²SCAN+rVV10 single point with density of states, 2 runs (15 atoms, 75 k-points, 700-point k-mesh for the density of states): 16 to 45 s each on 16 vCPUs.", "Of these, the runs added for the analysis of the shells (methods run: r²SCAN+rVV10) used 12 vCPU-minutes.", "Of these, the runs added for the analysis of the Fermi level (methods run: r²SCAN+rVV10) used 4.3 vCPU-minutes.", "A calculation may also rest on runs that weren't added for it."]}}